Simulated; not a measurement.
{"formula": "FeRh2", "space_group": "I4_1/amd", "property": "electric field gradients and quadrupole couplings", "method": {"name": "r²SCAN", "program": "dft", "known_error": "In our tests on 74 crystals, none a known magnet or with a U, 83 quadrupole couplings lay typically 10% from the measured ones, but small ones can be far off, and in four salts with nearly degenerate d orbitals Fe's Mössbauer splittings were mostly 1.6 to 3 times too large."}, "notes": ["The gradients are for atoms at rest. Vzz is the tensor's principal value of largest size. A site's number counts its element's sites in the structure's order.", "The gradients are those of the magnetic state, whose order, uneven filling of the orbitals or slight distortion can give a site a gradient or an asymmetry that the structure's symmetry forbids. Where it makes a site's atoms differ, the largest is given.", "The remaining notes are on the crystal's structure and ground state.", "r²SCAN puts the magnetic metals Cr, Fe and Co too low in energy beside many of their compounds, so one that has been made can seem unstable, most of all where that element is among its competing phases.", "r²SCAN can give a metal moments that are too large, or that the real one lacks, and can choose the wrong order."], "caution": "Some of these results are doubtful; see the notes after them.", "structure": {"origin_choice": 2, "cell": {"a": 3.735, "c": 23.037}, "sites": [["Fe", "8e", 0, 0.25, 0.2936], ["Rh", "8e", 0, 0.25, 0.1254], ["Rh", "8e", 0, 0.25, 0.7917]], "relaxed_in": "r²SCAN", "starting_structure": "a calculated one from the Alexandria database"}, "values": {"sites": {"Fe": {"Vzz_1e21_V_per_m2": 0.34, "asymmetry": 0.53, "Vzz_axis": "at right angles to c"}, "Rh1": {"Vzz_1e21_V_per_m2": 2.31, "asymmetry": 0.04}, "Rh2": {"Vzz_1e21_V_per_m2": 1.09, "asymmetry": 0.79}}}, "ground_state": {"method": "r²SCAN", "program": "dft", "energy_above_hull_meV_per_atom": 62, "magnetic_order": "antiferromagnetic"}, "notes_on_the_results": {"notes": ["By Löwdin's projections, Fe's d orbitals hold 6.45 electrons, and dxy + dx²−y² − (dxz + dyz)/2 − dz² is 0.00, with z along the axis of Vzz. These counts move charge from anions to cations, so they compare only between sites with like neighbours, and to about 0.03 electron. A positive imbalance makes Vzz more positive, but uneven p orbitals, which aren't counted, often outweigh it.", "At Rh1 and Rh2, a coarser mesh of k-points may change the gradient by up to a quarter, or by 0.04 × 10²¹ V/m² where it is small."]}, "run_times": {"this_property": ["r²SCAN single point with electric field gradients, 2 runs (12 atoms, spin-polarised): 92 s (675 k-points) and 2.9 min (1,152 k-points) on 16 vCPUs (Intel Xeon).", "r²SCAN single point (12 atoms, 675 k-points, spin-polarised): 2.0 min on 16 vCPUs (Intel Xeon).", "Together these used 1.7 vCPU-hours."]}}